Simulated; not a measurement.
{"formula": "Hf3TaV8", "space_group": "P3m1", "property": "magnetic moments under pressure", "method": {"name": "r²SCAN, from cells of slightly less and more volume with the shape and atoms relaxed, at 0 K", "program": "dft", "known_error": "In our tests of r²SCAN on three strongly magnetic metals, the net moment's fall with pressure was within 12% of the measured one in two of them, but three times too small in YFe₂, and in 29 crystals whose d ln m/d ln V was 1 or more, another meta-GGA found no magnetic order in half, and typically differed by a factor of two in the rest."}, "notes": ["The values leave out spin–orbit coupling.", "The remaining notes are on the crystal's structure and ground state.", "r²SCAN can give a metal moments that are too large, or that the real one lacks, and can choose the wrong order."], "caution": "Some of these results are doubtful; see the notes after them.", "values": {"log_moment_slope_with_log_volume": 10.7, "hydrostatic_bulk_modulus_GPa": 131}, "structure": {"cell": {"a": 5.168, "c": 8.292}, "sites": [["Hf", "1a", 0, 0, 0], ["Hf", "1a", 0, 0, 0.3825], ["Hf", "1b", "1/3", "2/3", 0.5098], ["Ta", "1b", "1/3", "2/3", 0.8793], ["V", "1c", "2/3", "1/3", 0.4389], ["V", "1c", "2/3", "1/3", 0.9453], ["V", "3d", 0.4949, 0.5051, 0.1877], ["V", "3d", 0.8351, 0.1649, 0.6965]], "relaxed_in": "r²SCAN", "starting_structure": "a calculated one from the Alexandria database"}, "ground_state": {"method": "r²SCAN", "program": "dft", "energy_above_hull_meV_per_atom": null, "magnetic_order": "ferromagnetic", "kind_of_order_is_decided_in_this_method": false}, "notes_on_the_results": {"notes": ["With 0.5% less and more volume (steps of 0.005 in ln V), and the shape and atoms relaxed, in the same magnetic order, the pressure changes by +0.656 and −0.651 GPa, which is a bulk modulus of 131 GPa. Each 1% of volume changes a by 0.40% and c by 0.21%.", "The integral of the spin density's size, which is 0.41 μB per atom, changes by −5.37% when squeezed and by +5.34% when stretched, so d ln m/d ln V is 10.72. The net moment changes by −0.0469 and +0.0196 μB per formula unit.", "The usual steps of 2%, with a looser tolerance on the forces, were set aside, since their modulus differed from the one that their energies imply. The cause may be numerical, but these results may also hold only for small changes of volume.", "Its elastic constants didn't settle whether the structure is mechanically stable, and these results are for it with its symmetry kept.", "The three cells that give the values were all relaxed in the DFT code. The run times, inputs and messages also cover those of the larger steps.", "The remaining notes are on the crystal's structure and ground state.", "The magnetic order is undecided, since the lowest states are too close to rank with confidence."]}, "run_times": {"this_property": ["r²SCAN relaxation in a fixed cell, 7 runs (12 atoms, 576 k-points, spin-polarised): from 84 s (3 steps) to 4.0 min (5 steps) on 16 vCPUs (Intel Xeon), summing to 20 min.", "r²SCAN relaxation in a fixed cell, 3 runs (12 atoms, 576 k-points, spin-polarised, 3 steps): 3.6 to 8.5 min each on 4 vCPUs (Intel Xeon), summing to 19 min.", "Together these used 6.6 vCPU-hours."]}}